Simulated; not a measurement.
{"formula": "Ca6NbO8", "space_group": "Fm-3m", "property": "refractive index and optical absorption", "method": {"name": "r²SCAN by independent particles, moved to HSE06's gap, without excitons, local fields, phonons or spin–orbit coupling", "program": "dft", "known_error": "We have no test on magnets, and in our tests on 54 other crystals with direct gaps over 1.2 eV, it missed the refractive index measured below the gap by 3% on average."}, "notes": ["The onsets share the error of HSE06's gap. In our one test on a magnet of a 4d or 5d metal HSE06's gap was about 2 eV wider than the measured one, and in 44 magnetic insulators of 3d metals it missed by 0.7 eV on average.", "The remaining notes are on the crystal's structure and ground state.", "r²SCAN can choose the wrong magnetic order, or give one to a crystal that really has none."], "caution": "Some of these results are doubtful; see the notes after them.", "values": {"refractive_index_at_long_wavelengths": 1.89, "electronic_permittivity": 3.58, "refractive_index_at_589_nm": 1.99, "abbe_number": null, "onset_of_direct_absorption_at_1_per_μm_eV": 2.18, "onset_above_band_gap_eV": 0.88, "onset_of_direct_absorption_at_10_per_μm_eV": 5.9, "direct_absorption_at_589_nm_per_μm": 0.036, "efficiency_of_an_ideal_solar_cell_0.5_μm_thick_by_direct_absorption_percent": 11.8}, "structure": {"cell": {"a": 9.494}, "sites": [["Ca", "24d", 0, 0.25, 0.25], ["Nb", "4a", 0, 0, 0], ["O", "8c", 0.25, 0.25, 0.25], ["O", "24e", 0.2199, 0, 0]], "relaxed_in": "r²SCAN", "starting_structure": "a calculated one from the Alexandria database"}, "ground_state": {"method": "r²SCAN", "program": "dft", "energy_above_hull_meV_per_atom": 53, "magnetic_order": "antiferromagnetic"}, "notes_on_the_results": {"notes": ["Every transition is moved up by 1.21 eV, which makes the least direct gap 1.70 eV, as in HSE06. The band gap in HSE06 is 1.30 eV, and without phonons nothing is absorbed between the two.", "The transition across r²SCAN's least direct gap is forbidden or nearly so: its Kane energy 2|p|²/m is under 0.01 eV. No transition at that point up to 3.0 eV higher has a mean Kane energy of 1 eV.", "Direct absorption that is under 1 per μm, but can still matter in a thick piece, begins at the least direct gap of 1.70 eV.", "Some polarisation reaches 1 per μm at 1.72 eV, but from 1.88 to 2.17 eV none does, and only at 2.19 eV do they all. In between, the strongest absorption falls back to 0.03 per μm, at 2.12 eV.", "Up to 9 eV, the mean ε₂, smoothed, has peaks of 0.48 at 2.4 eV, 0.66 at 4.0 eV, 2.2 at 6.2 eV and 3.3 at 7.8 eV.", "Light of 589 nm lies above the direct gap, so the index there is the real part of a complex one, which we haven't tested and which can change fast with the wavelength. The mean index doesn't rise from 656 nm to 486, where it is 1.94 and 1.92, so it has no Abbe number.", "Sunlight (AM1.5G) offers 35.9 mA/cm² above the band gap of 1.30 eV, of which a film 500 nm thick on a mirror, with no reflection at its front, absorbs 13.2 by direct transitions. With only the radiative loss of a perfect absorber with that gap, a film's efficiency would be 11.8%. With so indirect a gap a real film also absorbs with a phonon's help, as silicon does, and could be far more efficient. That is as uncertain as the absorption near the edge.", "The shift exceeds the gap that it corrects, so the strength of the absorption near the edge is uncertain. Where that absorption is strong, the index is uncertain too, even at long wavelengths. In a magnet one shift for all transitions is crude, and those within an ion's own shell, which colour many such crystals, are missing. Its magnetic order, with its orbitals, has less symmetry than the given structure, and so adds to any difference between polarisations. Domains, or warmth, would average that part out.", "The order of its spins splits polarisations that the given structure makes alike, so the spread of the onsets is unsure, and the birefringence may owe something to that order.", "A weaker band lies below the main absorption, and the onset at 1 per μm may be either's.", "HSE06 can hold up moments and open a false gap in a compound of a 4d or 5d metal that is really a metal, as many ruthenates and molybdates are.", "The remaining notes are on the crystal's structure and ground state.", "In its magnetic order, a distortion strains the crystal by up to 0.6% and shifts atoms by up to 0.06 Å, which is averaged out in the structure that is given.", "Without a U, the gap in r²SCAN of a compound with moments on an open d shell can be several times too narrow."]}, "run_times": {"this_property": ["HSE06 single point with band energies (30 atoms, 3×3×3 k-mesh, bands at 5 k-points, spin-polarised): 63 s on 16 vCPUs (AMD EPYC).", "r²SCAN single point with independent-particle optics, 2 runs (30 atoms, 96 k-points, spin-polarised): 26 s (1 k-point for the optics, 105 empty bands) and 11 min (161 empty bands) on 16 vCPUs (AMD EPYC).", "Together these used 3.2 vCPU-hours."]}}